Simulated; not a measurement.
{"formula": "Rb2USi4O12", "space_group": "P-1", "property": "orbital make-up of the electronic states", "method": {"name": "r²SCAN, with Löwdin's projections of the states", "program": "our DFT code", "known_error": "In our tests on 61 crystals, our DFT code and VASP agreed within 0.05 eV on a centre and 1 point on a share nine times in ten, but another choice of orbitals often changes a share by 10 to 60% of itself, and typically moves a centre by 0.1 eV, or by 0.3 for an early metal's d and 0.7 for a metal's p."}, "notes": ["Our DFT code projects the states on free atoms' orbitals, made orthogonal by Löwdin's method, and our own script averages over energy, so counts and shares are approximate.", "A shell's centre is the mean energy of the middle 80% of its filled states, over all its element's atoms, and its marks are the means around their 10% and 90% points. Its count includes its share of the bonds, so a formally empty shell has one too.", "What a shell has below the lowest energy that is counted, as in the 2s bands of N, O and F, is left out, so its count can be short.", "Energies are from the valence-band top, and states are counted down to −12 eV, or −17 for Rb 4p. A shell may have gaps between its marks, so its centre is a mean and needn't be a level. Weight in a distant band can pull a mark far out, and the centre too.", "In reality the 5f states of U are much changed by spin–orbit coupling and by correlation, which are left out, so their figures are only a rough guide.", "The shares of the highest filled and the lowest empty state are means over any states that are degenerate with them. Those within 0.3 eV can differ, since a flatter band nearby can outweigh that state.", "The rest of the states lies in shells that aren't named, such as most elements' outer s, or in no orbital, as between the atoms. Most metals' empty p shells aren't projected on, so their neighbours' counts and shares take in part of that weight.", "The d shell of U is wide enough to take in part of the neighbours' states, so its weight in the filled states can be too high.", "These states are calculated without spin–orbit coupling, which would split Rb 4p.", "The remaining notes are on the crystal's structure and ground state.", "Where empty 5f levels set the gap, that in r²SCAN can be far narrower than a hybrid functional's, and we haven't tested it against measurement.", "With spin–orbit coupling a gap in r²SCAN is usually too narrow, so it needn't be nearer the real one than the gap without."], "structure": {"cell": {"a": 6.826, "b": 8.348, "c": 11.243, "alpha": 72.92, "beta": 88.63, "gamma": 77.51}, "sites": [["Rb", "2i", 0.1788, 0.2302, 0.3538], ["Rb", "2i", 0.199, 0.1859, 0.993], ["U", "2i", 0.3214, 0.7853, 0.8278], ["Si", "2i", 0.0327, 0.8211, 0.289], ["Si", "2i", 0.2995, 0.7442, 0.5174], ["Si", "2i", 0.3233, 0.3636, 0.6232], ["Si", "2i", 0.3819, 0.6313, 0.1689], ["O", "2i", 0.0536, 0.0083, 0.8208], ["O", "2i", 0.148, 0.2597, 0.6377], ["O", "2i", 0.1408, 0.6462, 0.8598], ["O", "2i", 0.1639, 0.8611, 0.3922], ["O", "2i", 0.1693, 0.6723, 0.2373], ["O", "2i", 0.2189, 0.5661, 0.5674], ["O", "2i", 0.2764, 0.8441, 0.6187], ["O", "2i", 0.3718, 0.758, 0.0299], ["O", "2i", 0.4266, 0.4309, 0.1788], ["O", "2i", 0.4423, 0.3277, 0.7532], ["O", "2i", 0.4675, 0.3058, 0.5193], ["O", "2i", 0.496, 0.0783, 0.2023]], "relaxed_in": "r²SCAN", "starting_structure": "a measured one from the Crystallography Open Database"}, "values": {"filled_shells": {"Rb 4p": {"electrons_per_atom": 6.0, "centre_eV": -8.67, "lower_mark_eV": -8.8, "upper_mark_eV": -8.6}, "U 6d": {"electrons_per_atom": 1.7, "centre_eV": -2.93, "lower_mark_eV": -4.7, "upper_mark_eV": -1.7}, "U 5f": {"electrons_per_atom": 2.6, "centre_eV": -1.4, "lower_mark_eV": -3.1, "upper_mark_eV": 0.0}, "Si 3p": {"electrons_per_atom": 0.9, "centre_eV": -4.95, "lower_mark_eV": -7.6, "upper_mark_eV": -2.1}, "O 2p": {"electrons_per_atom": 5.0, "centre_eV": -2.73, "lower_mark_eV": -6.6, "upper_mark_eV": -0.7}}, "shares_within_0.3_eV_of_the_valence_band_top_percent": {"O 2p": 60, "U 5f": 29, "Si 3p": 1, "the rest": 10}, "shares_within_0.3_eV_of_the_conduction_band_bottom_percent": {"U 5f": 98, "O 2p": 1}, "shares_of_the_highest_filled_state_percent": {"O 2p": 59, "U 5f": 30, "Si 3p": 1, "the rest": 10}, "shares_of_the_lowest_empty_state_percent": {"U 5f": 100}}, "ground_state": {"method": "r²SCAN", "program": "our DFT code", "energy_above_hull_meV_per_atom": 0, "magnetic_order": "none"}, "notes_on_the_results": {"notes": ["The highest energy at which Rb 4p holds most of the states is −8.54 eV, and the next band begins 0.20 eV above that."]}, "run_times": {"this_property": ["Our DFT code, r²SCAN single point with density of states (38 atoms, 48 k-points, 378-point k-mesh for the density of states): 2.3 min on 16 vCPUs (AMD EPYC)."]}}